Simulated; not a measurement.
{"formula": "MgAg5Zn4", "space_group": "P4/mmm", "property": "plasma frequency and Fermi velocity", "method": {"name": "r²SCAN", "program": "The DFT code and BoltzTraP2 26.3.1", "known_error": "In our tests on 28 metals, its plasma frequencies missed the measured ones by 13% in the median and were mostly too high, most of all in the magnets Fe and FeSn, at 1.7 and 2.6 times the measured."}, "notes": ["BoltzTraP2 interpolated the bands from 2079 irreducible k-points. The sums over the Fermi surface are at 300 K, without spin–orbit coupling. The plasma frequency is Drude's, unscreened. All electrons are taken to have one mean free path λ, which isn't calculated. Correlations that make electrons heavier are left out."], "values": {"plasma_frequency_eV": 8.41, "rms_fermi_velocity_1e5_m_per_s": 13.5, "resistivity_times_mean_free_path_1e-16_ohm_m2": 9.63, "lowest_plasma_frequency_eV": 7.68, "highest_plasma_frequency_eV": 8.75, "resistivity_times_mean_free_path_along_best_axis_1e-16_ohm_m2": 8.86, "resistivity_times_mean_free_path_along_worst_axis_1e-16_ohm_m2": 11.6}, "structure": {"cell": {"a": 3.143, "c": 16.189}, "sites": [["Mg", "1a", 0, 0, 0], ["Ag", "1d", 0.5, 0.5, 0.5], ["Ag", "2h", 0.5, 0.5, 0.1121], ["Ag", "2h", 0.5, 0.5, 0.3054], ["Zn", "2g", 0, 0, 0.2082], ["Zn", "2g", 0, 0, 0.4024]], "relaxed_in": "r²SCAN", "starting_structure": "a calculated one from the Materials Project"}, "ground_state": {"method": "r²SCAN", "program": "dft", "energy_above_hull_meV_per_atom": 16, "magnetic_order": "none"}, "notes_on_the_results": {"notes": ["The plasma frequency is 8.75 eV in the ab plane and 7.68 along c, with a root mean square of 8.41. On their own k-mesh, these sums have 0.24 states per eV and atom at the Fermi level.", "The resistivity times λ is 8.86 × 10⁻¹⁶ Ω m² in the ab plane and 11.6 along c, with a harmonic mean of 9.63."]}, "run_times": {"this_property": ["r²SCAN single point with band energies (10 atoms, 324 k-points, bands at 63 k-points): 19 s on 4 vCPUs (AMD EPYC).", "r²SCAN single point with band energies, 11 runs (10 atoms, 324 k-points): from 11 s (bands at 144 k-points) to 19 s (bands at 693 k-points) on 16 vCPUs (AMD EPYC), summing to 2.7 min.", "BoltzTraP2, band interpolation and Boltzmann transport, 5 runs (10 atoms): from 12 s (6 bands, 63 irreducible k-points) to 44 s (8 bands, 2,079 irreducible k-points) on 4 vCPUs (AMD EPYC), summing to 1.7 min.", "Together these used 51 vCPU-minutes."]}}